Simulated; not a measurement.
{"formula": "GaPuO4(OH)2", "space_group": "P-1", "property": "magnetic ground state among collinear orders", "method": {"name": "r²SCAN", "program": "dft", "known_error": "On compounds of Ce, Yb and the actinides in our tests, it told rightly whether a magnet has a net moment or is an antiferromagnet in 29 of 41, and gave moments to 30 of 43 that have no magnetic order."}, "notes": ["The moments are spins alone, and a site's is that within a sphere whose radius is about 0.4 of its atom's shortest bond.", "A label such as O2 counts that element's sites, in the structure's order.", "The values with spin–orbit coupling rest on a further run, with no atom moved and the spins started along c. All the others leave it out. A small change in an actinide's spin doesn't show that the coupling matters little.", "A partly filled 5f shell has several states in r²SCAN, and a calculation can end in one that is up to 0.1 eV per atom above the lowest, with another gap and another ranking of the magnetic orders.", "The moments on plutonium are the spins alone, without the orbital moment, which opposes the spin and is usually as large or larger. The real moments on plutonium, and their order, may be quite different, or they may vanish.", "r²SCAN puts the filled 5f levels of plutonium too high and the empty ones too low, so the real gap may be much wider than r²SCAN's, as it was by 1.5 to 2 eV in our tests of three dioxides.", "With spin–orbit coupling a gap in r²SCAN is usually too narrow, so it needn't be nearer the real one than the gap without."], "caution": "Some of these results are doubtful; see the notes after them.", "structure": {"cell": {"a": 4.94, "b": 5.015, "c": 5.428, "alpha": 62.64, "beta": 89.65, "gamma": 64.63}, "sites": [["Ga", "1a", 0, 0, 0], ["Pu", "1f", 0.5, 0, 0.5], ["O", "2i", 0.0779, 0.5439, 0.2288], ["O", "2i", 0.2576, 0.8604, 0.7428], ["O", "2i", 0.3754, 0.8803, 0.2562], ["H", "2i", 0.1094, 0.4725, 0.7836]], "relaxed_in": "r²SCAN", "starting_structure": "a calculated one from the Alexandria database"}, "values": {"magnetic_order": "antiferromagnetic", "kind_of_order_is_decided_in_this_method": true, "net_moment_μB_per_formula_unit": 0.0, "site_moments_μB": {"Pu": [1.0, -1.0], "O2": [0.05, -0.05], "O3": [0.05, -0.05]}, "with_spin_orbit": {"sizes_of_spin_moments_μB": {"Pu": 0.94}}, "without_it_on_the_same_k_points": {"sizes_of_spin_moments_μB": {"Pu": 1.0}}, "list_of_orders": [{"order": "the ground state's order (spins opposed in none of the Pu–Pu pairs at 4.94 Å, none at 5.01 Å, all at 5.43 Å and all at 5.75 Å)", "energy_meV_per_magnetic_atom": -0.6}, {"order": "spins opposed in none of the Pu–Pu pairs at 4.94 Å, all at 5.01 Å, half at 5.43 Å and all at 5.75 Å", "energy_meV_per_magnetic_atom": -0.5}, {"order": "spins opposed in all of the Pu–Pu pairs at 4.94 Å, all at 5.01 Å, half at 5.43 Å and all at 5.75 Å", "energy_meV_per_magnetic_atom": -0.4}, {"order": "spins opposed in all of the Pu–Pu pairs at 4.94 Å, none at 5.01 Å, none at 5.43 Å and all at 5.75 Å", "energy_meV_per_magnetic_atom": -0.3}, {"order": "parallel spins", "energy_meV_per_magnetic_atom": 0}]}, "ground_state": {"method": "r²SCAN", "program": "dft", "energy_above_hull_meV_per_atom": 112}, "notes_on_the_results": {"notes": ["By their coarse meshes of k-points, the list's energies can be several meV off.", "The lowest orders that were compared lie within 1 meV per magnetic atom of each other, so in this method the crystal would order only below about 10 K, if at all, unless other pairs of spins couple more strongly.", "Spins are parallel out to 5.32 Å, and opposed in all of the Pu–Pu pairs at 5.43 Å and in all at 5.75 Å. The spins form alternating (001) layers, 4.7 Å apart.", "This is the lowest state found from nine collinear starts. The list's distances and energies, per Pu, are from rougher runs with fewer k-points, on the structure relaxed from parallel spins. With the full k-points, and relaxed only where that promised a gain, this state lies 0.6 meV per Pu below parallel spins. Relaxing this order promised next to no gain, so its structure is the one to which the parallel start relaxed. The list leaves out further states, from −0.2 up."]}}